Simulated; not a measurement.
{"formula": "LaAu2Ga2", "space_group": "I4/mmm", "property": "relaxed structure and formation energy", "method": {"name": "r²SCAN", "program": "our DFT code", "known_error": "On alloys and other crystals with few anions or none in our tests, it missed measured formation enthalpies by 0.05 eV per atom and volumes by 1.5% on average. Its competing phases and elements may have used any of our builds. Put on one zero, their energies agreed within 0.13 meV per atom in nine of ten, but about one magnetic run in fifty ended in another state."}, "notes": ["A learned potential took the relaxation's first steps, and DFT finished it. No distortion of lower symmetry was looked for, except any that an order of spins or orbitals brings, so the crystal may be unstable against one.", "The values with spin–orbit coupling rest on a further run, with no atom moved. All the others leave it out. In our tests on six compounds, our DFT code and VASP differed by 0.01 eV per atom on average in the coupling's effect on the formation energy.", "The hull is built from a list of measured and predicted phases of these elements, in the same method. Most of those were relaxed by a learned potential and then loosely by DFT, which in a few left the potential's cell as it was.", "In our tests the cohesive energies of 22 transition metals missed by 0.4 eV per atom on average, and a compound carries its elements' errors in proportion.", "The states at the Fermi level are averaged over about 0.1 eV.", "The formation energy is relative to double hcp La, fcc Au and α-Ga."], "values": {"formation_energy_eV_per_atom": -0.728, "energy_above_hull_meV_per_atom": 32, "cohesive_energy_eV_per_atom": 4.02, "band_gap_eV": 0.0, "states_at_fermi_level_per_eV_per_atom": 0.42, "unenhanced_sommerfeld_coefficient_mJ_per_K2_per_mol_of_atoms": 0.99, "density_g_per_cm3": 10.58, "volume_Å3_per_atom": 21.1, "magnetic_order": "none", "formation_energy_with_spin_orbit_eV_per_atom": -0.759, "band_gap_with_spin_orbit_eV": 0.0, "states_at_fermi_level_with_spin_orbit_per_eV_per_atom": 0.41, "dimensions_of_bonding": 3, "is_polar": false, "nearest_neighbours_Å": {"Au–Ga": 2.58, "La–Au": 3.41}, "neighbours": {"La": "8 Au at 3.41 Å and 8 Ga at 3.49 Å", "Au": "4 Ga at 2.58 Å, 1 Au at 2.73 Å and 4 La at 3.41 Å", "Ga": "4 Au at 2.58 Å, 4 Ga at 3.12 Å and 4 La at 3.49 Å"}, "lowest_mixture_of_other_formulas": [{"formula": "La2Au3Ga5", "space_group": "Ibam", "share_of_atoms": 0.733, "formation_energy_eV_per_atom": -0.757, "structure_is_from": "Alexandria"}, {"formula": "La14Au51", "space_group": "P-6", "share_of_atoms": 0.144, "formation_energy_eV_per_atom": -0.712, "structure_is_from": "the Materials Project"}, {"formula": "La2Au6Ga3", "space_group": "R-3c", "share_of_atoms": 0.122, "formation_energy_eV_per_atom": -0.677, "structure_is_by_analogy": true}], "energy_above_that_mixture_meV_per_atom": 12}, "structure": {"cell": {"a": 4.415, "c": 10.823}, "sites": [["La", "2a", 0, 0, 0], ["Au", "4e", 0, 0, 0.3738], ["Ga", "4d", 0, 0.5, 0.25]], "relaxed_in": "r²SCAN", "before_relaxation": {"source": "a calculated one from the Alexandria database", "space_group": "I4/mmm", "cell": {"a": 4.399, "c": 11.251}, "sites": [["La", "2a", 0, 0, 0], ["Au", "4e", 0, 0, 0.3782], ["Ga", "4d", 0, 0.5, 0.25]]}}, "notes_on_the_results": {"notes": ["The crystal lies 32 meV per atom above another structure of this formula, one from Alexandria in space group P4/nmm. That structure has a formation energy of −0.760 eV per atom and 20.8 Å³ per atom, and is listed with 10 atoms in its primitive cell. On its own mesh of k-points, that structure's gap is zero in r²SCAN.", "No lower state came from starting with parallel or opposed spins."]}, "run_times": {"relaxation_and_ground_state": ["The learned potential PET-MAD, first guess at the structure, which DFT may not use (5 atoms): 14 s on 4 vCPUs (AMD EPYC).", "Our DFT code, r²SCAN single point, 8 runs: from 6 s (5 atoms, 75 k-points, spin-polarised) to 25 s (10 atoms, 144 k-points, spin-polarised, light settings) on 4 vCPUs (Intel Xeon), summing to 92 s.", "Our DFT code, r²SCAN single point (10 atoms, 144 k-points, spin-polarised, light settings): 9 s on 16 vCPUs (Intel Xeon).", "Our DFT code, r²SCAN relaxation, 2 runs (5 atoms, 6 steps): 19 s (864 k-points) and 22 s (400 k-points) on 4 vCPUs (Intel Xeon).", "Our DFT code, r²SCAN single point with band energies (5 atoms, 512 k-points, bands at 184 k-points): 15 s on 4 vCPUs (Intel Xeon).", "Our DFT code, r²SCAN single point with density of states (5 atoms, 243 k-points, 1,944-point k-mesh for the density of states): 9 s on 4 vCPUs (Intel Xeon).", "Our DFT code, r²SCAN+SOC single point with density of states (5 atoms, 243 k-points, 1,944-point k-mesh for the density of states): 19 s on 16 vCPUs (Intel Xeon).", "Together these used 19 vCPU-minutes."]}}